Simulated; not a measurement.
{"formula": "BaEu2Mn2O7", "space_group": "Cmcm", "property": "relaxed structure and formation energy", "method": {"name": "r²SCAN+U (U = 1.7 eV on Mn)", "program": "dft", "known_error": "On oxides and halides with a U in our tests, it missed measured formation enthalpies by 0.03 eV per atom and volumes by 1% on average. Its competing phases and elements may have used any of our builds. Put on one zero, their energies agreed within 0.13 meV per atom in nine of ten, but about one magnetic run in fifty ended in another state."}, "notes": ["A learned potential took the relaxation's first steps, and DFT finished it. No distortion of lower symmetry was looked for, except any that an order of spins or orbitals brings, so the crystal may be unstable against one.", "The hull is built from a list of measured and predicted phases of these elements, in the same method. Most of those were relaxed by a learned potential and then loosely by DFT, which in a few left the potential's cell as it was.", "The energies of the metals with a U, and of O₂, F₂ and Cl₂, each have a shift that is fitted to measured formation enthalpies.", "The states at the Fermi level are averaged over about 0.1 eV.", "A label such as O1 counts that element's sites, in the structure's order.", "The formation energy is relative to bcc Ba, distorted bcc Eu (antiferromagnetic in r²SCAN), Mn's fitted energy and O₂'s fitted energy.", "r²SCAN can make the volume of a compound of divalent Eu 5% too small. It also binds trivalent Eu too weakly, by about 0.6 eV for each Eu atom beyond its usual error, in our test against measurement.", "r²SCAN+U can choose the wrong magnetic order, or give one to a crystal that really has none."], "caution": "Some of these results are doubtful; see the notes after them.", "values": {"formation_energy_eV_per_atom": -2.778, "energy_above_hull_meV_per_atom": 0, "band_gap_eV": 0.0, "states_at_fermi_level_per_eV_per_atom": 0.62, "unenhanced_sommerfeld_coefficient_mJ_per_K2_per_mol_of_atoms": 1.46, "density_g_per_cm3": 7.23, "volume_Å3_per_atom": 12.7, "magnetic_order": "ferromagnetic", "kind_of_order_is_decided_in_this_method": false, "net_moment_μB_per_formula_unit": 20.0, "dimensions_of_bonding": 3, "is_polar": false, "nearest_neighbours_Å": {"Mn–O": 1.96, "Eu–O": 2.29, "Ba–O": 2.7}, "neighbours": {"Ba": "12 O at 2.70 to 2.96 Å [BaO₁₂ cuboctahedron]", "Eu": "9 O at 2.29 to 3.07 Å", "Mn": "6 O (4 at 1.96, 1 at 2.01 and 1 at 2.05 Å) [MnO₆ octahedron, angles 85 to 94°]", "O1": "2 Mn at 2.01 Å (176° apart) and 4 Ba (1 at 2.70, 2 at 2.76 and 1 at 2.84 Å)", "O2 and O3": "2 Mn at 1.96 Å (168 to 178° apart), 2 Eu at 2.48 to 2.50 Å and 2 Ba at 2.82 to 2.96 Å", "O4": "1 Mn at 2.05 Å and 5 Eu at 2.29 to 3.07 Å"}, "shortest_distances_of_other_pairs_Å": {"Eu–Mn": 3.16, "Ba–Mn": 3.41, "Ba–Eu": 3.66, "Eu–Eu": 3.8, "Ba–Ba": 3.89, "Mn–Mn": 3.9}, "lowest_mixture_of_other_formulas": [{"formula": "EuMnO3", "space_group": "Pnma", "share_of_atoms": 0.511, "formation_energy_eV_per_atom": -2.725, "structure_is_from": "the Materials Project"}, {"formula": "Ba5Eu8Mn4O21", "space_group": "I4/m", "share_of_atoms": 0.306, "formation_energy_eV_per_atom": -2.966, "structure_is_by_analogy": true}, {"formula": "Ba4Mn3O10", "space_group": "Cmce", "share_of_atoms": 0.183, "formation_energy_eV_per_atom": -2.608, "structure_is_from": "the Materials Project"}], "energy_above_that_mixture_meV_per_atom": -1}, "structure": {"cell": {"a": 19.944, "b": 5.538, "c": 5.517}, "sites": [["Ba", "4c", 0, 0.2473, 0.25], ["Eu", "8g", 0.1835, 0.2361, 0.25], ["Mn", "8g", 0.1007, 0.7488, 0.25], ["O", "4c", 0, 0.7351, 0.25], ["O", "8e", 0.1021, 0, 0], ["O", "8e", 0.3891, 0, 0], ["O", "8g", 0.2027, 0.7857, 0.25]], "relaxed_in": "r²SCAN+U (U = 1.7 eV on Mn)", "before_relaxation": {"source": "a calculated one from the Materials Project", "space_group": "Cmcm", "cell": {"a": 20.08, "b": 5.657, "c": 5.598}, "sites": [["Ba", "4c", 0, 0.2476, 0.25], ["Eu", "8g", 0.1827, 0.2348, 0.25], ["Mn", "8g", 0.0997, 0.7486, 0.25], ["O", "4c", 0, 0.7324, 0.25], ["O", "8e", 0.101, 0, 0], ["O", "8e", 0.3891, 0, 0], ["O", "8g", 0.2014, 0.7849, 0.25]]}}, "notes_on_the_results": {"notes": ["Through its 12 O, Ba shares faces with 4 Ba, 2 Eu and 8 Mn, and corners with 4 Ba and 8 Eu. Through its 9 O, Eu shares faces with 1 Ba, 4 Eu and 4 Mn, edges with 4 Eu, and corners with 4 Ba, 4 Eu and 1 Mn. Through its 6 O, Mn shares faces with 4 Ba and 4 Eu, and corners with 1 Eu and 5 Mn (Mn–O–Mn 168 to 178°).", "Another structure of this formula, one from the Materials Project in space group I4/mmm, lies 1 meV per atom above the crystal, which counts as a tie, and has nearly the same volume.", "The relaxed crystal is itself among the listed phases, one from the Materials Project, and the Materials Project or the COD lists a sample in its space group.", "Its Eu has a moment of about 6 μB, which marks it as trivalent, or nearly so. The real trivalent ion has no moment in its ground state, since its orbital moment, which is left out here, cancels its spin. r²SCAN+U also puts its one empty majority-spin 4f level at or just above the Fermi level, which closes any real gap or makes it far too narrow.", "The magnetic order is undecided, since the lowest states are too close to rank with confidence.", "Occupations of the d shells' natural orbitals, out of 1 for each spin, with U = 1.7 eV on Mn: Mn, majority 1.00, 0.99 × 2, 0.70, 0.68 and minority 0.21 × 2, 0.09 × 3.", "The electrons with a U may settle in several states, and this is the lowest that a search found in this cell.", "It has no gap, as the valence and conduction bands overlap, by at least 0.14 eV. r²SCAN puts europium's filled 4f states too high, which often closes a gap, and then makes its magnetic order unreliable. In that functional the crystal's electrons nearly fill whole bands, so the real one may well be a semiconductor."]}, "run_times": {"relaxation_and_ground_state": ["The learned potential PET-OMat, first guess at the structure, which DFT may not use (24 atoms): 8 s on 4 vCPUs (Intel Xeon).", "r²SCAN+U single point, 12 runs (24 atoms, spin-polarised): from 21 s (24 k-points, light settings) to 62 s (32 k-points) on 4 vCPUs (AMD EPYC), summing to 6.8 min.", "r²SCAN+U single point, 51 runs (spin-polarised): from 16 s (24 atoms, 120 k-points, light settings) to 2.5 min (24 atoms, 324 k-points) on 16 vCPUs, summing to 38 min.", "r²SCAN+U search for the lowest filling of the orbitals, 2 runs (24 atoms, 15 k-points, spin-polarised, light settings): 59 s to 7.9 min each on 4 vCPUs (AMD EPYC).", "r²SCAN+U relaxation, 11 runs (spin-polarised): from 57 s (24 atoms, 128 k-points, 6 steps) to 3.5 min (48 atoms, 160 k-points, 6 steps) on 16 vCPUs (AMD EPYC), summing to 22 min.", "r²SCAN+U single point, 18 runs (spin-polarised, light settings): from 1.8 min to 18 min (both of those: 24 atoms, 120 k-points) on 16 vCPUs (AMD EPYC), summing to 2.8 h.", "r²SCAN+U relaxation, with its SCF unconverged (24 atoms, 128 k-points, spin-polarised): 5.0 min on 16 vCPUs (AMD EPYC).", "r²SCAN+U relaxation (24 atoms, 128 k-points, spin-polarised, 18 steps): 55 min on 32 vCPUs (AMD EPYC).", "r²SCAN+U single point with band energies, 2 runs (24 atoms, 320 k-points, spin-polarised): 71 s (bands at 10 k-points) and 1.9 min (bands at 141 k-points) on 16 vCPUs (AMD EPYC).", "Together these used 94 vCPU-hours."]}}